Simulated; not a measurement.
{"formula": "Rb2CuPuBr6", "space_group": "C2/m", "property": "band gap", "method": {"name": "HSE06, without phonons or spin–orbit coupling", "program": "dft", "known_error": "We have no test on such magnets, and in our tests on four magnetic dioxides of actinides HSE06 missed the measured gap by 0.3 eV on average."}, "notes": ["Whether the gap is direct is judged in the zone of the magnetic cell, which is twice as large as the crystal's primitive cell and folds its bands.", "Spin–orbit coupling, which is left out, splits a partly filled f shell, and may change this gap markedly.", "The remaining notes are on the crystal's structure and ground state.", "r²SCAN binds monovalent Cu in halides too weakly against divalent Cu and the metal, by 0.3 to 0.5 eV for each Cu atom in our tests against measurement. So it makes the real CuCl, CuBr and CuI unstable, and halides with less Cu too stable.", "A partly filled 5f shell has several states in r²SCAN, and a calculation can end in one that is up to 0.1 eV per atom above the lowest, with another gap and another ranking of the magnetic orders. An order of the 5f electrons can distort a crystal far more here than it really does: in our tests it strained a cubic one by 3.5%.", "r²SCAN puts the filled 5f levels of plutonium too high and the empty ones too low, so the real gap may be much wider than r²SCAN's, as it was by 1.5 to 2 eV in our tests of three dioxides.", "r²SCAN+rVV10 can choose the wrong magnetic order, or give one to a crystal that really has none."], "caution": "The crystal's structure or ground state is in some doubt; see the notes after the results.", "structure": {"cell": {"a": 12.638, "b": 7.78, "c": 6.705, "beta": 95.39}, "sites": [["Rb", "4i", 0.3509, 0, 0.2413], ["Cu", "2a", 0, 0, 0], ["Pu", "2c", 0, 0, 0.5], ["Br", "4i", 0.1573, 0, 0.8402], ["Br", "8j", 0.1048, 0.2608, 0.2962]], "relaxed_in": "r²SCAN+rVV10", "starting_structure": "a calculated one from the Alexandria database"}, "values": {"band_gap_eV": 3.05, "gap_type": "indirect, but nearly direct", "least_direct_gap_eV": 3.08, "band_gap_with_spin_orbit_eV": null}, "ground_state": {"method": "r²SCAN+rVV10", "program": "dft", "energy_above_hull_meV_per_atom": 58, "band_gap_eV": 1.01, "band_gap_with_spin_orbit_eV": 0.87, "magnetic_order": "antiferromagnetic", "kind_of_order_is_decided_in_this_method": false}, "notes_on_the_results": {"notes": ["HSE06 with spin–orbit coupling isn't set up here for magnets. The change that the coupling makes in r²SCAN+rVV10 would leave a gap of 2.91 eV, but what it does to this partly filled shell there needn't hold in HSE06.", "The remaining notes are on the crystal's structure and ground state.", "The crystal's relaxation began in space group P-3m1 with 10 atoms in the primitive cell, and didn't keep that symmetry.", "The ground state's moments on plutonium are the spins alone, without the orbital moments that spin–orbit coupling brings. The real moments on plutonium, and their order, may be quite different, or they may vanish.", "The magnetic order is undecided, since the lowest states are too close to rank with confidence."]}, "run_times": {"this_property": ["HSE06 single point with band energies, 2 runs (20 atoms, 12 k-points, bands at 7 k-points, spin-polarised): 5.3 to 5.7 min each on 32 vCPUs (AMD EPYC).", "PBEsol+U single point, 2 runs (20 atoms, 4 k-points, spin-polarised): 9 to 17 s each on 4 vCPUs (AMD EPYC).", "PBEsol+U search for the lowest filling of the orbitals (20 atoms, 4 k-points, spin-polarised, light settings): 37 s on 4 vCPUs (AMD EPYC).", "Together these used 5.9 vCPU-hours."]}}